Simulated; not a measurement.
{"formula": "Tb3Cu3Sb4", "space_group": "I-43d", "property": "refractive index and optical absorption", "method": {"name": "r²SCAN by independent particles, moved to HSE06's gap, without excitons, local fields, phonons or spin–orbit coupling", "program": "our DFT code", "known_error": "We have no test with 4f electrons held in the core, and in our tests on 54 other crystals with direct gaps over 1.2 eV, it missed the refractive index measured below the gap by 3% on average."}, "notes": ["If p, d or f levels of Sb form a band edge, spin–orbit coupling mixes them, which can brighten a weak or forbidden transition, though not one that parity forbids. The 4f electrons of Tb are held in the core, so every transition from or to them is missing, and the real crystal can absorb light below these onsets.", "The remaining notes are on the crystal's structure and ground state.", "Tb is calculated as trivalent, with its 4f electrons held in the core, so their moment and levels are left out. Its PAW file is pslibrary's, regenerated with an added f projector that was set by agreement with VASP.", "With spin–orbit coupling a gap in r²SCAN is usually too narrow, so it needn't be nearer the real one than the gap without.", "The ground state's values with spin–orbit coupling are our DFT code's without it, plus the changes that VASP finds in r²SCAN, since our DFT code can't add it with our PAW files that hold 4f electrons in the core."], "caution": "Some of these results are doubtful; see the notes after them.", "values": {"refractive_index_at_long_wavelengths": 4.62, "electronic_permittivity": 21.3, "refractive_index_at_589_nm": 5.06, "abbe_number": null, "onset_of_direct_absorption_at_1_per_μm_eV": 0.81, "onset_above_band_gap_eV": 0.23, "onset_of_direct_absorption_at_10_per_μm_eV": 1.4, "direct_absorption_at_589_nm_per_μm": 57, "efficiency_of_an_ideal_solar_cell_0.5_μm_thick_by_direct_absorption_percent": 15.9}, "structure": {"cell": {"a": 9.564}, "sites": [["Tb", "12a", 0.375, 0, 0.25], ["Cu", "12b", 0.875, 0, 0.25], ["Sb", "16c", 0.0787, 0.0787, 0.0787]], "relaxed_in": "r²SCAN", "starting_structure": "a calculated one from the Materials Project"}, "ground_state": {"method": "r²SCAN", "program": "our DFT code", "energy_above_hull_meV_per_atom": 0, "magnetic_order_without_4f_moments": "none"}, "notes_on_the_results": {"notes": ["Every transition is moved up by 0.19 eV, which makes the least direct gap 0.65 eV, as in HSE06. The band gap in HSE06 is 0.58 eV, and without phonons nothing is absorbed between the two.", "The transition across r²SCAN's least direct gap, at Γ, is weak: its Kane energy 2|p|²/m is 0.28 eV, as a mean over polarisations. Several states lie at each end, and the Kane energy is summed over those at one end. The first transition at that point whose mean Kane energy is 1 eV or more lies 0.79 eV higher.", "Up to 8 eV, the mean ε₂, smoothed by 0.1 eV, has peaks of 28 at 2.3 eV and 22 at 3.4 eV.", "Light of 589 nm lies above the direct gap, so the index there is the real part of a complex one, which we haven't tested and which can change fast with the wavelength. The index doesn't rise from 656 nm to 486, where it is 5.78 and 4.37, so it has no Abbe number.", "Sunlight (AM1.5G) offers 63.4 mA/cm² above the band gap of 0.58 eV, of which a film 500 nm thick on a mirror, with no reflection at its front, absorbs 55.9 by direct transitions. With only the radiative loss of a perfect absorber with that gap, a film's efficiency would be 15.9%.", "Spin–orbit coupling, which is left out, may take much of so narrow a gap or invert it, which would make this spectrum's edge false.", "The onsets share the error of HSE06's gap. We have no test on a narrow gap among heavy atoms with 4f electrons in the core, and in our tests on 56 compounds of Tl, Pb or Bi, HSE06 without spin–orbit coupling missed the measured gap by 0.5 eV on average, and was usually too wide.", "The remaining notes are on the crystal's structure and ground state.", "The ground state's band edges weren't searched for again with spin–orbit coupling, so its gap with that may be too wide.", "Without spin–orbit coupling, a narrow gap in r²SCAN of a compound of Sb, Te, Hg or Tl can be too wide as well as too narrow."]}, "run_times": {"this_property": ["Our DFT code, HSE06 single point with band energies (20 atoms, 32 k-points, bands at 1 k-point): 3.0 min on 16 vCPUs (AMD EPYC).", "Our DFT code, r²SCAN single point with independent-particle optics (20 atoms, 5×5×5 k-mesh, 263 bands, k·p interpolation between the k-points): 2.9 min on 4 vCPUs (AMD EPYC).", "Our DFT code, r²SCAN single point with independent-particle optics (20 atoms, 5×5×5 k-mesh, 1 k-point for the optics, 55 empty bands): 57 s on 4 vCPUs (AMD EPYC).", "Together these used 64 vCPU-minutes."]}}